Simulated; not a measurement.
{"material": "amorphous Mg₀.₆La₀.₄O₁.₂ on GaN", "family": "amorphous insulators on GaN and silicon carbide", "design": {"channel": "GaN", "host": "Mg", "guest": "La", "share": 0.4, "nitrogen": 0}, "what": "band alignment of amorphous Mg₀.₆La₀.₄O₁.₂ on GaN(0001)", "method": "The line-up is the mean of 10 stacks in r²SCAN, and the insulator's edges are the median of 6 vibrating cells in dielectric-dependent PBE0. All were quenched with the learned potential PET-MAD. The channel's edges are HSE06's, with spin–orbit coupling. The code is our DFT code, but for the channel's lattice and spin–orbit shift and the permittivity, which are VASP's. The interfaces are abrupt, with no interlayer. A stack has a gap if r²SCAN gives it over 0.3 eV at its one k-point. The others are averaged in, and the barriers are unsound if they are the majority. The optical permittivity is from r²SCAN in VASP.", "check_against_measurements": {"summary": "Barriers for holes were compared with 18 photoemission values from three groups, mostly of simple oxides on GaN. A change of insulator within one group's values was 0.63 eV off, against 1.03 eV for predicting no change, but among the metal oxides alone it was hardly better than predicting no change. Barriers for electrons failed the same check (1.6 eV off, no better than no change), and oxynitrides, the interface's own dipole and the other properties are unchecked.", "properties": {"barrier for holes": {"bar": "missed, with an error in a change of 0.63 eV, where 0.5 was allowed and predicting no change gives 1.03", "least_change_taken_as_resolved": "0.65 eV"}}, "failed": {"barrier for electrons": "an error in a change of 1.63 eV, against a bar of 0.50 and 1.60 for predicting no change"}}, "known_limit": "Against 12 measured cases on GaN and SiC, ten of this method's conduction edges were within about 0.8 eV, as often high as low. MgO's was about 3 eV too low, and that of an oxide of Al and Ti 1.5 eV too high. So a change in the barrier for electrons between insulators was no better than predicting none.", "caveats": ["By our own rule, a cell is partly crystallised if its cations' strongest Bragg peak is over half a perfect crystal's. Glassy ones have 0.15 to 0.4 of it, and some lie between.", "The hybrid's gaps of these glasses can miss those of real films by about 2 eV either way. Silica's is 9.9 eV against a measured 8.9 (Afanas'ev and Stesmans, 2000), and MgO's barriers on GaN are 2.3 eV for holes and 0.1 for electrons, against a measured 1.2 and 2.8 (Supardan and colleagues, 2019)."], "why_null": "On GaN, this method put the conduction edge about 3 eV too low for MgO, and 1.5 eV too high for an oxide of Al and Ti, so it gives no barrier for electrons for insulators like those.", "against_photoemission": "This very pair wasn't compared. In the check's MgO on GaN, the insulator's conduction edge over the channel's valence edge is 2.91 eV below one group's measured value, and the barrier for holes is 1.12 eV above one group's measured value. This design may miss by another amount.", "percent_of_stacks_with_a_gap": 100.0, "channel_gap_ev": 3.154, "values": {"electron_barrier_ev": null, "hole_barrier_ev": 0.96, "insulator_gap_ev": 5.392, "density_g_cm3": 4.62, "optical_permittivity": 3.54}, "standard_errors_of_sampling": {"electron_barrier_ev": null, "hole_barrier_ev": 0.114, "insulator_gap_ev": 0.059, "density_g_cm3": 0.038, "optical_permittivity": 0.022}, "partly_crystallised_but_counted_with_the_rest": {"stacks": "0 of 10", "cells_of_the_glass": "0 of 6"}, "definitions": "The barrier for holes is the channel's valence edge less the insulator's, and that for electrons is the insulator's conduction edge less the channel's. By our own rule, the glass's valence edge passes over one filled level for every 20 anions, which in oxides usually puts it 0.2 to 0.7 eV under the highest, and with nitrogen can put it further. Its conduction edge passes over up to as many empty levels that are spread over fewer than ten atoms.", "run_times": ["r²SCAN and HSE06 on the channel's crystal in our DFT code (4 atoms): 11 s on 16 vCPUs (Intel Xeon).", "melt, quench and vibrations of the glass with PET-MAD, 6 runs (110 atoms): 2,169 to 2,348 s each on 4 vCPUs (AMD EPYC).", "r²SCAN relaxation of the glass in our DFT code, 6 runs (110 atoms): 108 to 551 s each on 16 vCPUs (AMD EPYC).", "levels of the glass in our DFT code, once with HSE06 and twice with dielectric-dependent PBE0, 6 runs (110 atoms): 311 to 497 s each on 16 vCPUs (AMD EPYC).", "melt and quench of the insulator on the channel with PET-MAD, 10 runs (287 atoms): 1,175 to 1,809 s each on 16 vCPUs (AMD EPYC).", "r²SCAN relaxation of the stack in our DFT code, 10 runs (377 atoms): 331 to 1,487 s each on 16 vCPUs (AMD EPYC, Intel Xeon)."]}